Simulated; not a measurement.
{"formula": "C9H12N2O3", "space_group": "P-1", "property": "relaxed structure and formation energy", "method": {"name": "r²SCAN+rVV10", "program": "dft", "known_error": "On molecular and organic crystals with hydrogen in our tests, none with a Hubbard U, it put 14 formation energies 0.1 eV per atom below their measured enthalpies, and made volumes 5% too small, on average. Its competing phases and elements may have used any of our builds. Put on one zero, their energies agreed within 0.13 meV per atom in nine of ten, but about one magnetic run in fifty ended in another state."}, "notes": ["The hull is built from a list of measured and predicted phases of these elements, in the same method. Most of those were relaxed by a learned potential and then loosely by DFT, which in a few left the potential's cell as it was.", "The formation energy leaves out zero-point energy, which matters with so much hydrogen, and in our tests those of compounds rich in N–H bonds lay 0.06 to 0.19 eV per atom below their measured enthalpies.", "The cohesive energy is relative to free atoms, and not to free molecules.", "An organic compound can lie far above the hull and still keep, since its bonds change only over high barriers.", "The groups are judged by their atoms' distances, and leave out bonds to metals.", "A label such as C1 counts that element's sites, in the structure's order.", "The formation energy is relative to graphite, H₂ molecules, O₂ molecules and N₂ molecules.", "Our list of phases has no other structure of this formula, so none was compared.", "In a crystal of molecules, the gap in r²SCAN+rVV10 was typically 35 to 45% narrower than by G₀W₀ in our tests."], "structure": {"cell": {"a": 7.52, "b": 7.898, "c": 8.125, "alpha": 86.3, "beta": 72.68, "gamma": 72.21}, "sites": [["C", "2i", 0.0407, 0.1392, 0.217], ["C", "2i", 0.0464, 0.815, 0.2806], ["C", "2i", 0.1063, 0.9575, 0.1799], ["C", "2i", 0.1533, 0.2195, 0.0843], ["C", "2i", 0.2024, 0.2774, 0.5004], ["C", "2i", 0.2604, 0.3973, 0.6005], ["C", "2i", 0.2828, 0.0844, 0.9688], ["C", "2i", 0.3529, 0.76, 0.9269], ["C", "2i", 0.4619, 0.3222, 0.6206], ["H", "2i", 0.073, 0.797, 0.6693], ["H", "2i", 0.0888, 0.359, 0.4467], ["H", "2i", 0.1458, 0.3584, 0.0751], ["H", "2i", 0.1545, 0.4346, 0.7275], ["H", "2i", 0.2209, 0.0157, 0.5913], ["H", "2i", 0.2586, 0.5217, 0.5323], ["H", "2i", 0.256, 0.678, 0.9519], ["H", "2i", 0.3261, 0.2088, 0.3934], ["H", "2i", 0.3931, 0.0873, 0.8491], ["H", "2i", 0.3888, 0.7899, 0.7904], ["H", "2i", 0.3696, 0.6311, 0.2576], ["H", "2i", 0.4863, 0.6871, 0.9591], ["O", "2i", 0.1567, 0.6571, 0.2656], ["O", "2i", 0.4099, 0.8008, 0.468], ["O", "2i", 0.4878, 0.4081, 0.7413], ["N", "2i", 0.1327, 0.1429, 0.607], ["N", "2i", 0.2549, 0.9266, 0.0265]], "relaxed_in": "r²SCAN+rVV10", "before_relaxation": {"source": "a measured one from the Crystallography Open Database", "space_group": "P-1", "cell": {"a": 7.651, "b": 8.27, "c": 8.551, "alpha": 88.3, "beta": 70.12, "gamma": 71.49}, "sites": [["C", "2i", 0.0323, 0.1257, 0.2095], ["C", "2i", 0.0621, 0.8171, 0.282], ["C", "2i", 0.1134, 0.9512, 0.1791], ["C", "2i", 0.1388, 0.1967, 0.0749], ["C", "2i", 0.1903, 0.2619, 0.5012], ["C", "2i", 0.2474, 0.384, 0.5846], ["C", "2i", 0.2789, 0.0651, 0.9672], ["C", "2i", 0.3802, 0.7492, 0.9362], ["C", "2i", 0.4415, 0.309, 0.6071], ["H", "2i", 0.0738, 0.8142, 0.6977], ["H", "2i", 0.0869, 0.3267, 0.4605], ["H", "2i", 0.1172, 0.3127, 0.0619], ["H", "2i", 0.1467, 0.4262, 0.6933], ["H", "2i", 0.2029, 0.0409, 0.6094], ["H", "2i", 0.2508, 0.4813, 0.5188], ["H", "2i", 0.3011, 0.6755, 0.9615], ["H", "2i", 0.3028, 0.1991, 0.4058], ["H", "2i", 0.37, 0.0761, 0.8664], ["H", "2i", 0.421, 0.7628, 0.8188], ["H", "2i", 0.4246, 0.6391, 0.2815], ["H", "2i", 0.4941, 0.6994, 0.9672], ["O", "2i", 0.182, 0.6726, 0.2735], ["O", "2i", 0.4328, 0.8172, 0.4697], ["O", "2i", 0.4626, 0.3997, 0.7184], ["N", "2i", 0.1222, 0.1415, 0.6121], ["N", "2i", 0.2662, 0.915, 0.0287]]}}, "values": {"formation_energy_eV_per_atom": -0.328, "energy_above_hull_meV_per_atom": 158, "cohesive_energy_eV_per_atom": 4.77, "band_gap_eV": 3.73, "gap_is_direct": true, "least_direct_gap_eV": 3.73, "density_g_per_cm3": 1.49, "volume_Å3_per_atom": 8.43, "magnetic_order": "none", "covalent_groups_of_non_metals_per_formula_unit": {"C9H12N2O3": 1}, "dimensions_of_bonding": 0, "is_polar": false, "nearest_neighbours_Å": {"H–N": 1.01, "H–O": 1.02, "C–H": 1.08, "C–O": 1.22, "C–N": 1.34}, "neighbours": {"C1 and C4": "1 H at 1.08 Å and 2 C at 1.38 to 1.41 Å (C–C–C 107 to 108°)", "C2": "1 O at 1.26 Å, 1 N at 1.34 Å and 1 C at 1.45 Å", "C3": "1 N at 1.38 Å and 2 C at 1.39 and 1.45 Å", "C5": "2 H at 1.09 Å (108° apart), 1 N at 1.45 Å and 1 C at 1.52 Å (N–C–C 112°)", "C6": "2 H at 1.09 Å (106° apart) and 2 C at 1.50 and 1.52 Å (C–C–C 115°)", "C7": "1 H at 1.08 Å, 1 N at 1.36 Å and 1 C at 1.38 Å (N–C–C 109°)", "C8": "3 H (1 at 1.08 and 2 at 1.09 Å) and 1 N at 1.46 Å", "C9": "2 O at 1.22 and 1.32 Å (123° apart) and 1 C at 1.50 Å", "H1, H2, H3, H4, H6, H7, H8, H9, H10 and H12": "1 C at 1.08 to 1.09 Å", "H5": "1 N at 1.01 Å, facing 1 O at 1.95 Å (N–H···O 157°)", "H11": "1 O at 1.02 Å, facing 1 O at 1.53 Å (O–H···O 170°)", "O1 and O2": "1 C at 1.22 to 1.26 Å", "O3": "1 H at 1.02 Å and 1 C at 1.32 Å", "N1": "1 H at 1.01 Å and 2 C at 1.34 and 1.45 Å (C–N–C 121°)", "N2": "3 C (1 at 1.36, 1 at 1.38 and 1 at 1.46 Å)"}, "lowest_mixture_of_other_formulas": [{"formula": "NH3·H2O", "space_group": "Pbca", "share_of_atoms": 0.538, "formation_energy_eV_per_atom": -0.675}, {"formula": "C", "share_of_atoms": 0.346}, {"formula": "H2O", "space_group": "R-3", "share_of_atoms": 0.115, "formation_energy_eV_per_atom": -1.067, "structure_is_from": "the Materials Project"}], "energy_above_that_mixture_meV_per_atom": 158}, "measured": ["Measured at an unlisted temperature: a = 7.651 Å, b = 8.270 Å, c = 8.551 Å, α = 88.30°, β = 70.12° and γ = 71.49° (Acta Crystallographica E, 2006; COD 2208427). The relaxed volume is 8.8% smaller. In the measured cell, the relaxed fractional coordinates put the farthest atom 0.55 Å from its measured place."], "notes_on_the_results": {"notes": ["DFT reaches this structure both by itself and after a learned potential has taken the relaxation's first steps. No distortion of lower symmetry was looked for, except any that an order of spins or orbitals brings, so the crystal may be unstable against one.", "Its volume ends 9% smaller than in the measured structure from which it began. The calculation leaves out thermal and zero-point expansion.", "The strongest bonds, judged by their lengths, form separate C₉H₁₂O₃N₂ groups, and the shortest contact between those is H–O at 1.53 Å. Between atoms other than H it is O–O at 2.55 Å.", "No moments survive from a start with parallel spins.", "The band gap is direct, at the zone-boundary point k = (0.5, 0, 0). The valence bands are as high at the zone-boundary point k = (0.5, 0.5, 0), to within 0.01 eV. Here k is in the reciprocal axes of the conventional cell."]}, "run_times": {"relaxation_and_ground_state": ["The learned potential PET-MAD, first guess at the structure, which DFT may not use (52 atoms): 46 s on 4 vCPUs (AMD EPYC).", "r²SCAN+rVV10 single point, 2 runs (52 atoms, spin-polarised): 11 s (18 k-points) and 11 s (3×3×3 k-mesh) on 16 vCPUs (AMD EPYC).", "r²SCAN+rVV10 relaxation, 5 runs (52 atoms): from 10 s (3×3×3 k-mesh, 2 steps) to 31 s (18 k-points, 17 steps) on 16 vCPUs (AMD EPYC), summing to 1.9 min.", "r²SCAN+rVV10 single point with band energies, 2 runs (52 atoms, 3×3×3 k-mesh): 17 s (bands at 68 k-points) and 29 s (bands at 120 k-points) on 16 vCPUs (AMD EPYC).", "Together these used 51 vCPU-minutes."]}}